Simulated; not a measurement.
{"material": "amorphous SiO₂/largely crystalline HfO₂ with an oxide layer of 75% Dy and 25% Sm", "family": "dipole layers between amorphous silica and largely crystalline hafnia", "design": {"dopant": "Dy", "codopant": "Sm", "share": 25}, "added_cations_1e14_per_cm2": {"Dy": 5.44, "Sm": 1.81}, "method": "Learned potentials made this structure. NEP89 quenched the two films, and PET-MAD relaxed them, and then, with every mass set to 25 u, melted the middle of the stack at 5000 K, held it at 3200 K for 4.5 ps, cooled it to 1400 K in 9 ps and then to 100 K, and relaxed it. r²SCAN in our DFT code at 500 eV (PAW, Γ point, dipole correction) then relaxed it for up to 12 steps, towards 0.12 eV/Å. Atoms tagged 0 stayed where the potentials put them, and those tagged 2 moved as one body. The undoped stacks' and crystalline oxides' values were calculated beforehand in our DFT code, with the same PAW files. A threshold shift is the vacuum step of a blank, which is the same stack with a layer of HfO₂, less this stack's. The learned potential is poor for open 4f shells, so it melted Y in place of Dy, and only the DFT relaxation tells the two apart. There Dy is trivalent, with its 4f electrons held in the core, so their levels are left out of the gap. The learned potential is poor for open 4f shells, so it melted Y in place of Sm, and only the DFT relaxation tells the two apart. There Sm is trivalent, with its 4f electrons held in the core, so their levels are left out of the gap.", "check_against_measurements": "This method missed its check: for six elements, differences between mean shifts were 0.32 V off, where 0.25 was allowed and predicting no change gives 0.44. That supports a large change's direction, and not its size. The other quantities are unchecked. Measured with Dy alone, in other stacks: about −0.25 V from a 1 nm cap, of which an unknown share reached the interface (Van Elshocht et al., Journal of Vacuum Science and Technology B 27, 209, 2009). No measured shift was compared for Sm.", "limits": "There is no silicon channel, gate metal or fixed charge, and the layer was put at the interface by hand. The potentials have no explicit long-range electrostatics. PET-MAD's energies favour large dipoles more than r²SCAN's do, so it probably exaggerates differences between layers. The slab's free faces can set its gap. The melt's height is fixed by an assumed volume for each oxide, which the added thickness mostly repeats.", "note": "This is one small glass. Its step scatters from glass to glass by 0.6 to 1.2 V, depending on the layer, so only the mean of many is a prediction. A state's shares are as our DFT code divides it among the atoms, and another division would give other shares.", "caution": "Some of these results are doubtful; see the notes after them.", "zero_of_the_shifts": "The blank only adds HfO₂ to HfO₂, which should shift nothing, yet its vacuum step lies 0.26 ± 0.05 V from that of the stack with no layer, for an unknown cause. So the zero of these shifts is unsure by about that much, and those from the blank were mostly more negative than the measured ones.", "threshold_shift_of_all_cells_V": {"mean": -0.396, "standard_error": 0.062, "cells": 128, "mean_from_the_stack_with_no_layer": -0.131}, "r2SCAN": {"vacuum_step_hafnia_less_silica_eV": -0.567, "slab_gap_eV": 4.532, "highest_filled_state_shares": {"Si": 0.0, "O": 0.95, "Hf": 0.05, "Dy": 0.0, "Sm": 0.0}, "lowest_empty_state_shares": {"Si": 0.11, "O": 0.64, "Hf": 0.06, "Dy": 0.09, "Sm": 0.1}, "threshold_shift_V": -0.961, "largest_force_left_eV_per_angstrom": 0.118, "dopants": {"Dy": {"effective_coordination_number": 5.01, "oxygen_bond_angstrom": 2.231, "share_of_its_oxygens_on_Si": 0.34, "share_of_its_oxygens_on_Hf": 0.66}, "Sm": {"effective_coordination_number": 4.54, "oxygen_bond_angstrom": 2.278, "share_of_its_oxygens_on_Si": 0.3, "share_of_its_oxygens_on_Hf": 0.5}}, "Si_O_Si_bridges": 43, "oxygens_on_one_Si": 10, "O_O_bonds": 0}, "structure_from_the_learned_potentials": {"cell_angstrom": [10.5, 10.5, 29.0], "elements": "Si O O O O O O O O O Si O Si O O Si Si Si O O O O Si O O O O O Si O O Si O O O Si Si O O O O O O O O Si O Si O O Si Si Si O Si Si Si Si O O Si O O Si O O O Si O O Si O O O Hf Hf Hf O O Hf Hf O O O O Hf O O O Hf O O Hf O O O Hf O O Hf Hf Hf O Hf O O O O Hf O Hf O O O Hf Hf O O O O Hf O Hf O Hf O O O O Hf O O O O O O O Hf O O O O Hf Hf O Dy Dy O O O Dy Dy Sm O O O O Sm O O O O Dy Dy", "tags": "10111111100010110000100100100100111111000100100010111111100011001100011121121111111122221112121212122121122122222111212221212212122211211121122211111111111111111111", "positions_angstrom": [[6.543, 4.2, 11.464], [1.604, 3.578, 8.485], [9.071, 1.756, 9.129], [1.761, 2.797, 11.238], [7.514, 5.457, 11.821], [8.228, 9.818, 9.845], [9.591, 9.669, 12.145], [5.391, 4.813, 10.465], [5.379, 9.013, 10.528], [5.848, 6.997, 8.848], [1.526, 3.075, 6.952], [8.261, 9.441, 5.22], [8.994, 2.7, 10.405], [1.726, 1.472, 6.886], [9.953, 6.534, 11.598], [0.013, 0.423, 11.54], [8.939, 3.014, 5.867], [4.393, 4.19, 6.894], [9.164, 0.213, 7.344], [5.529, 4.785, 5.835], [4.762, 0.737, 10.827], [5.599, 0.946, 6.049], [9.341, 0.075, 5.726], [2.124, 7.166, 12.29], [7.541, 5.536, 7.405], [2.897, 3.779, 6.288], [6.988, 10.348, 12.217], [0.413, 10.182, 5.464], [8.28, 0.438, 8.664], [10.388, 5.654, 14.302], [4.138, 5.215, 8.126], [7.196, 8.347, 5.853], [10.079, 3.862, 10.202], [7.747, 7.957, 11.804], [2.889, 9.759, 9.941], [1.976, 2.168, 12.767], [1.478, 9.333, 9.331], [6.156, 3.482, 12.822], [1.435, 9.415, 7.704], [3.192, 10.084, 5.816], [8.231, 4.339, 5.163], [9.507, 1.685, 11.582], [5.116, 2.912, 7.59], [6.744, 0.899, 8.379], [8.392, 6.721, 9.564], [7.1, 5.345, 5.845], [7.702, 2.66, 6.89], [7.386, 6.855, 8.349], [1.232, 7.816, 9.823], [7.171, 6.848, 5.165], [1.2, 3.825, 10.07], [4.774, 5.923, 9.438], [5.394, 10.062, 11.823], [7.492, 3.203, 10.576], [4.432, 10.062, 9.664], [8.449, 6.573, 11.168], [8.107, 9.476, 11.416], [1.708, 10.411, 6.448], [7.702, 8.119, 7.382], [9.097, 1.572, 5.075], [2.146, 6.782, 10.716], [1.157, 0.676, 12.645], [4.488, 10.1, 8.045], [6.295, 1.896, 7.187], [0.47, 10.396, 10.077], [3.46, 1.94, 13.261], [5.653, 8.899, 5.87], [4.717, 10.113, 6.436], [10.487, 3.394, 6.378], [1.739, 5.265, 10.447], [9.093, 6.018, 15.265], [3.686, 6.837, 10.195], [4.693, 6.083, 23.925], [1.123, 9.598, 20.323], [4.971, 9.694, 17.777], [6.132, 9.586, 22.398], [0.078, 2.644, 18.56], [9.15, 1.34, 19.054], [1.211, 4.469, 18.164], [7.409, 0.685, 19.806], [2.337, 7.894, 19.775], [6.301, 0.807, 18.2], [6.593, 2.636, 20.148], [9.311, 4.149, 19.121], [2.251, 6.085, 23.874], [0.882, 2.585, 22.393], [9.944, 9.585, 23.925], [5.017, 0.836, 22.107], [6.213, 6.04, 20.339], [5.145, 2.635, 18.03], [8.709, 1.553, 14.631], [10.266, 7.835, 22.11], [1.666, 9.191, 16.337], [5.018, 7.834, 22.111], [2.994, 5.757, 15.523], [10.267, 4.336, 22.109], [0.031, 1.291, 15.193], [2.251, 2.585, 23.866], [3.744, 4.121, 17.807], [8.798, 4.334, 23.502], [6.135, 2.585, 22.403], [7.401, 4.517, 19.698], [9.944, 6.084, 23.924], [7.032, 7.842, 19.751], [1.255, 0.912, 18.328], [5.017, 4.334, 22.11], [2.293, 0.833, 21.911], [8.361, 9.338, 19.427], [0.883, 6.086, 22.399], [2.252, 9.589, 23.871], [3.545, 4.332, 23.499], [7.502, 2.588, 23.881], [7.545, 4.33, 21.918], [3.808, 2.574, 19.782], [2.716, 4.381, 19.565], [10.301, 5.987, 18.646], [7.545, 0.84, 21.918], [8.514, 6.522, 19.286], [7.544, 7.835, 21.917], [4.692, 9.584, 23.922], [3.545, 0.833, 23.496], [5.61, 9.992, 15.866], [6.132, 6.084, 22.4], [3.482, 8.514, 16.867], [3.546, 7.833, 23.5], [7.502, 9.588, 23.871], [6.096, 9.62, 20.327], [2.295, 4.336, 21.912], [3.556, 9.499, 19.439], [8.797, 7.834, 23.501], [9.946, 2.583, 23.922], [10.266, 0.834, 22.107], [1.115, 2.831, 14.023], [1.078, 6.131, 20.259], [4.693, 2.582, 23.925], [1.259, 2.682, 20.216], [3.466, 6.309, 19.205], [2.676, 0.869, 19.692], [7.502, 6.086, 23.873], [2.054, 0.387, 15.406], [7.93, 4.943, 15.268], [2.295, 7.834, 21.916], [0.882, 9.585, 22.397], [8.798, 0.834, 23.501], [5.936, 7.88, 18.078], [7.144, 3.081, 14.683], [4.614, 6.114, 17.115], [1.55, 8.176, 14.736], [5.428, 2.551, 15.985], [0.084, 2.72, 16.526], [10.204, 9.857, 18.646], [0.028, 7.624, 13.263], [4.114, 1.015, 15.104], [8.671, 7.531, 14.773], [6.351, 4.359, 18.047], [9.94, 5.959, 16.687], [4.796, 9.468, 13.206], [3.465, 7.325, 14.113], [3.82, 0.956, 17.679], [5.396, 7.085, 15.076], [0.928, 7.927, 18.197], [10.278, 10.076, 16.398], [6.652, 8.627, 14.572], [1.236, 4.548, 15.658]]}, "structure_after_r2SCAN": {"cell_angstrom": [10.5, 10.5, 29.0], "elements": "Si O O O O O O O O O Si O Si O O Si Si Si O O O O Si O O O O O Si O O Si O O O Si Si O O O O O O O O Si O Si O O Si Si Si O Si Si Si Si O O Si O O Si O O O Si O O Si O O O Hf Hf Hf O O Hf Hf O O O O Hf O O O Hf O O Hf O O O Hf O O Hf Hf Hf O Hf O O O O Hf O Hf O O O Hf Hf O O O O Hf O Hf O Hf O O O O Hf O O O O O O O Hf O O O O Hf Hf O Dy Dy O O O Dy Dy Sm O O O O Sm O O O O Dy Dy", "tags": "10111111100010110000100100100100111111000100100010111111100011001100011121121111111122221112121212122121122122222111212221212212122211211121122211111111111111111111", "positions_angstrom": [[6.506, 4.339, 11.458], [1.604, 3.578, 8.485], [8.988, 1.806, 9.116], [1.668, 3.092, 11.131], [7.52, 5.569, 11.818], [8.291, 9.783, 9.777], [9.658, 9.913, 12.071], [5.276, 4.982, 10.572], [5.274, 9.146, 10.641], [5.848, 6.997, 8.848], [1.526, 3.075, 6.952], [8.261, 9.441, 5.22], [8.892, 2.862, 10.298], [1.726, 1.472, 6.886], [9.975, 6.682, 11.597], [0.007, 0.748, 11.517], [8.939, 3.014, 5.867], [4.393, 4.19, 6.894], [9.164, 0.213, 7.344], [5.529, 4.785, 5.835], [4.935, 0.958, 10.624], [5.599, 0.946, 6.049], [9.341, 0.075, 5.726], [2.225, 7.226, 12.18], [7.541, 5.536, 7.405], [2.897, 3.779, 6.288], [7.113, 10.55, 12.087], [0.413, 10.182, 5.464], [8.28, 0.438, 8.664], [10.579, 6.145, 14.185], [4.138, 5.215, 8.126], [7.196, 8.347, 5.853], [9.955, 4.03, 10.007], [7.79, 8.096, 11.769], [2.87, 10.053, 9.938], [2.05, 2.535, 12.625], [1.462, 9.583, 9.342], [6.204, 3.622, 12.841], [1.435, 9.415, 7.704], [3.192, 10.084, 5.816], [8.231, 4.339, 5.163], [9.439, 1.952, 11.537], [5.116, 2.912, 7.59], [6.744, 0.899, 8.379], [8.389, 6.748, 9.565], [7.1, 5.345, 5.845], [7.702, 2.66, 6.89], [7.386, 6.855, 8.349], [1.163, 8.123, 9.946], [7.171, 6.848, 5.165], [1.079, 4.033, 9.951], [4.721, 5.992, 9.416], [5.493, 10.383, 11.751], [7.39, 3.378, 10.465], [4.435, 10.19, 9.653], [8.475, 6.685, 11.18], [8.197, 9.582, 11.366], [1.708, 10.411, 6.448], [7.702, 8.119, 7.382], [9.097, 1.572, 5.075], [2.103, 6.948, 10.6], [1.099, 1.095, 12.658], [4.488, 10.1, 8.045], [6.295, 1.896, 7.187], [0.496, 10.715, 10.052], [3.567, 2.22, 12.858], [5.653, 8.899, 5.87], [4.717, 10.113, 6.436], [10.487, 3.394, 6.378], [1.566, 5.521, 10.162], [9.3, 6.619, 15.124], [3.599, 7.001, 9.977], [4.873, 6.984, 23.678], [1.325, 10.465, 20.07], [5.191, 10.512, 17.695], [6.311, 10.487, 22.151], [0.248, 3.49, 18.345], [9.326, 2.176, 18.742], [1.398, 5.288, 17.943], [7.627, 1.563, 19.568], [2.547, 8.73, 19.54], [6.526, 1.654, 17.966], [6.772, 3.521, 19.881], [9.483, 5.004, 18.907], [2.431, 6.986, 23.626], [1.061, 3.486, 22.146], [10.123, 10.486, 23.677], [5.197, 1.737, 21.86], [6.413, 6.943, 20.102], [5.332, 3.461, 17.887], [8.939, 2.128, 14.499], [10.446, 8.736, 21.863], [1.862, 9.74, 16.07], [5.198, 8.735, 21.864], [3.239, 6.459, 15.413], [10.447, 5.237, 21.862], [0.263, 1.929, 15.078], [2.431, 3.487, 23.619], [3.9, 4.901, 17.621], [8.977, 5.235, 23.255], [6.314, 3.486, 22.156], [7.579, 5.413, 19.456], [10.123, 6.986, 23.677], [7.283, 8.722, 19.532], [1.43, 1.789, 18.114], [5.197, 5.235, 21.863], [2.472, 1.734, 21.664], [8.616, 10.228, 19.311], [1.062, 6.987, 22.151], [2.431, 10.49, 23.624], [3.725, 5.234, 23.252], [7.682, 3.489, 23.633], [7.725, 5.232, 21.67], [3.992, 3.423, 19.64], [2.893, 5.196, 19.383], [10.501, 6.808, 18.445], [7.724, 1.742, 21.671], [8.71, 7.384, 19.02], [7.724, 8.736, 21.67], [4.872, 10.485, 23.675], [3.725, 1.734, 23.249], [5.873, 10.713, 15.765], [6.311, 6.985, 22.153], [3.682, 9.305, 16.776], [3.726, 8.734, 23.253], [7.682, 10.49, 23.624], [6.276, 10.501, 20.039], [2.475, 5.238, 21.665], [3.759, 10.329, 19.3], [8.976, 8.736, 23.254], [10.125, 3.485, 23.675], [10.446, 1.736, 21.859], [1.411, 3.356, 13.898], [1.26, 7.004, 20.037], [4.872, 3.484, 23.678], [1.428, 3.568, 19.996], [3.667, 7.122, 19.036], [2.858, 1.707, 19.462], [7.682, 6.987, 23.626], [2.27, 1.002, 15.286], [8.134, 5.557, 15.2], [2.474, 8.736, 21.669], [1.062, 10.486, 22.15], [8.977, 1.736, 23.254], [6.199, 8.717, 17.857], [7.404, 3.66, 14.647], [4.859, 6.881, 16.992], [1.815, 8.774, 14.412], [5.62, 3.31, 15.852], [0.255, 3.459, 16.321], [10.427, 10.689, 18.396], [0.253, 7.999, 13.054], [4.357, 1.677, 14.869], [8.91, 8.106, 14.557], [6.483, 5.26, 17.837], [10.194, 6.719, 16.496], [4.93, 10.02, 13.214], [3.773, 7.836, 13.809], [4.026, 1.776, 17.586], [5.682, 7.711, 14.993], [1.135, 8.722, 17.968], [10.502, 10.693, 16.182], [6.906, 9.283, 14.576], [1.495, 5.222, 15.562]]}, "notes_on_the_results": {"known_limit": "Where our DFT code holds a lanthanide's 4f shell in the core, it uses pslibrary's PAW files with an added f projector. That projector was set by agreement with VASP, so a repeat in VASP isn't wholly independent. "}, "run_times": ["melt and quench of 2 cells with the learned potential PET-MAD, 64 runs (164 atoms): 2,102 to 5,793 s each on 4 vCPUs (AMD EPYC, Intel Xeon).", "r²SCAN relaxation in our DFT code, 128 runs (164 atoms): 162 to 1,256 s each on 16 vCPUs (AMD EPYC, Intel Xeon).", "HSE06 single point in our DFT code, 4 runs (164 atoms): 432 to 1,277 s each on 16 vCPUs (AMD EPYC, Intel Xeon)."]}